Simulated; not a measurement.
{"formula": "LiSnF5", "space_group": "C2/c", "property": "band gap under pressure", "method": {"name": "r²SCAN, from cells of slightly less and more volume with the shape and atoms relaxed, at 0 K", "program": "dft", "known_error": "In our tests of r²SCAN on nine mostly stiff crystals without moments, the gap's dE/d ln V was on average 1.0 eV from the measured one and its dE/dP 7 meV per GPa, though a soft crystal's error per GPa can be many times that."}, "notes": ["The slopes leave out spin–orbit coupling, which can change them.", "The remaining notes are on the crystal's structure and ground state.", "The gap of a halide in r²SCAN is typically 25 to 35% too narrow, by our tests."], "caution": "Some of these results are doubtful; see the notes after them.", "structure": {"cell": {"a": 8.201, "b": 7.079, "c": 7.886, "beta": 119.65}, "sites": [["Li", "4e", 0, 0.4248, 0.25], ["Sn", "4a", 0, 0, 0], ["F", "4e", 0, 0.9208, 0.25], ["F", "8f", 0.0381, 0.2612, 0.453], ["F", "8f", 0.231, 0.4583, 0.8512]], "relaxed_in": "r²SCAN", "starting_structure": "a calculated one from the Alexandria database"}, "values": {"gap_slope_with_pressure_meV_per_GPa": -40.4, "gap_slope_with_log_volume_eV": 0.5, "least_direct_gap_slope_with_log_volume_eV": 0.5, "hydrostatic_bulk_modulus_GPa": 12.3}, "ground_state": {"method": "r²SCAN", "program": "dft", "energy_above_hull_meV_per_atom": 8, "band_gap_eV": 5.78, "band_gap_with_spin_orbit_eV": 5.79, "magnetic_order": "none"}, "notes_on_the_results": {"notes": ["With 2% less and more volume (steps of 0.02 in ln V), and the shape and atoms relaxed, the pressure changes by +0.30 and −0.19 GPa, which is a bulk modulus of 12.3 GPa. Each 1% of volume changes a by −0.04%, b by 1.05% and c by 0.06%, and the angles too.", "The r²SCAN gap changes by −10 meV when squeezed and by +10 meV when stretched, so dE/d ln V is 0.50 eV and dE/dP is −40.4 meV per GPa.", "The gap stays direct, so the least direct gap has nearly the same slope.", "A slope of under 1 eV in the volume is within the method's error, so even its sign is unsure."]}, "run_times": {"this_property": ["r²SCAN relaxation in a fixed cell, 9 runs (14 atoms, 192 k-points): from 9 s (1 step) to 23 s (4 steps) on 16 vCPUs (Intel Xeon), summing to 2.2 min.", "r²SCAN single point with band energies, 3 runs (14 atoms, 63 k-points): from 12 s (bands at 61 k-points) to 22 s (bands at 52 k-points) on 4 vCPUs (Intel Xeon), summing to 56 s.", "Together these used 39 vCPU-minutes."]}}